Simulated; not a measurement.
{"formula": "YTa2Ga2", "space_group": "I4/mmm", "property": "plasma frequency and Fermi velocity", "method": {"name": "r²SCAN", "program": "The DFT code and BoltzTraP2 26.3.1", "known_error": "In our tests on 28 metals, its plasma frequencies missed the measured ones by 13% in the median and were mostly too high, most of all in the magnets Fe and FeSn, at 1.7 and 2.6 times the measured."}, "notes": ["BoltzTraP2 interpolated the bands from 525 irreducible k-points. The sums over the Fermi surface are at 300 K, without spin–orbit coupling. The plasma frequency is Drude's, unscreened. All electrons are taken to have one mean free path λ, which isn't calculated. Correlations that make electrons heavier are left out."], "values": {"plasma_frequency_eV": 5.14, "rms_fermi_velocity_1e5_m_per_s": 5.51, "resistivity_times_mean_free_path_1e-16_ohm_m2": 10.7, "lowest_plasma_frequency_eV": 4.66, "highest_plasma_frequency_eV": 5.36, "resistivity_times_mean_free_path_along_best_axis_1e-16_ohm_m2": 10.1, "resistivity_times_mean_free_path_along_worst_axis_1e-16_ohm_m2": 12.0}, "structure": {"cell": {"a": 4.01, "c": 12.187}, "sites": [["Y", "2a", 0, 0, 0], ["Ta", "4d", 0, 0.5, 0.25], ["Ga", "4e", 0, 0, 0.3998]], "relaxed_in": "r²SCAN", "starting_structure": "a calculated one from the Alexandria database"}, "ground_state": {"method": "r²SCAN", "program": "dft", "energy_above_hull_meV_per_atom": 106, "magnetic_order": "none"}, "notes_on_the_results": {"notes": ["The plasma frequency is 5.36 eV in the ab plane and 4.66 along c, with a root mean square of 5.14. On their own k-mesh, these sums have 0.65 states per eV and atom at the Fermi level.", "The resistivity times λ is 10.1 × 10⁻¹⁶ Ω m² in the ab plane and 12.0 along c, with a harmonic mean of 10.7."]}, "run_times": {"this_property": ["r²SCAN single point with band energies, 4 runs (5 atoms, 512 k-points): from 15 s (bands at 87 k-points) to 33 s (bands at 320 k-points) on 4 vCPUs (Intel Xeon), summing to 96 s.", "r²SCAN single point with band energies (5 atoms, 512 k-points, bands at 525 k-points): 6 s on 16 vCPUs (AMD EPYC).", "BoltzTraP2, band interpolation and Boltzmann transport, 3 runs (5 atoms, 4 bands): from 6 s (87 irreducible k-points) to 7 s (525 irreducible k-points) on 4 vCPUs (AMD EPYC), summing to 19 s.", "Together these used 9.3 vCPU-minutes."]}}